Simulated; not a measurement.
{"formula": "Gd2Ir2Be", "space_group": "Immm", "property": "optical response and colour of a metal", "method": {"name": "r²SCAN", "program": "dft", "known_error": "In our tests on 21 metals, its reflectance near 633 nm missed the measured one by 4 percentage points in the median, but by 19 to 28 in copper, TiN and AuAl₂, and in an earlier test by 38 in VN."}, "notes": ["The spectrum is that of independent particles, without local fields or spin–orbit coupling. The free electrons' damping isn't calculated, but taken as 0.1 eV. The transitions between bands are smeared by 0.1 eV, and their lifetimes, which would smooth peaks and dips, are left out.", "A reflectance is a flat surface's at normal incidence, and the colour is that of its mirror reflection in daylight. They and ε are means over polarisations. The film is free-standing and has that mean ε, and the sunlight is AM1.5G. The sphere is far smaller than the wavelength, and a value for a range is a mean over photon energy. The dip is the lowest clear local minimum from 390 to 750 nm, and its place is only rough.", "These are the figures of the magnetic order that is given, and can change much with that order. The plasma energy and colour can be far off if the moments are false. r²SCAN misplaces the f levels of Gd, so the transitions from or to them are unreliable.", "The lowest plasmon is taken as the first energy at which ε₁ rises through zero with an ε₂ under 2, or under 5 if that zero is sharp. The strongest peak of energy loss can lie far higher. Over 8 eV ε₁ often grazes zero, so the plasmon can be many eV wide, and another zero could have counted. Its energy hasn't been tested against measurement.", "The remaining notes are on the crystal's structure and ground state.", "r²SCAN can choose the wrong magnetic order in a metal."], "structure": {"cell": {"a": 3.784, "b": 5.803, "c": 8.691}, "sites": [["Gd", "4i", 0, 0, 0.3048], ["Ir", "4g", 0, 0.2436, 0], ["Be", "2b", 0, 0.5, 0.5]], "relaxed_in": "r²SCAN", "starting_structure": "a guess, made by putting other elements into another crystal's structure, and relaxing or resizing it with learned potentials"}, "values": {"unscreened_plasma_energy_of_free_electrons_eV": 4.24, "least_unscreened_plasma_energy_over_polarisations_eV": 3.22, "polarisation_of_plasmon_and_onset": "along a", "lowest_plasmon_eV": 13.38, "interband_onset_eV": null, "reflectance_percent": {"450 nm": 46, "550 nm": 47, "633 nm": 46, "650 nm": 46}, "permittivity_at_633_nm": {"ε1": 3.8, "ε2": 13}, "dip_in_reflectance": {"wavelength_nm": 610, "reflectance_percent": 45}, "interband_ε2": {"0.5 eV": 39, "0.75 eV": 36, "1 eV": 30, "1.25 eV": 21, "1.5 eV": 18, "2 eV": 13, "3 eV": 16, "5 eV": 8.0}, "colour_CIELAB": {"L*": 74, "a*": -2, "b*": 0, "C*": 2}, "sunlight_absorbed_by_an_opaque_piece_percent": 47, "daylight_through_a_10_nm_film_percent": 30, "width_of_hyperbolic_range_eV": 0.0, "absorption_of_a_small_sphere_in_water_um2_per_um3": {"400 to 700 nm": 13, "700 to 1350 nm": 6.1}, "mean_interband_ε2_from_800_to_2500_nm": 28}, "ground_state": {"method": "r²SCAN", "program": "dft", "energy_above_hull_meV_per_atom": 0, "magnetic_order": "ferromagnetic"}, "notes_on_the_results": {"notes": ["The free electrons' plasma energy is 4.24 eV (5.7 along a, 3.4 along b and 3.2 along c). The plasmon is given for light polarised along a, where the crystal conducts best. That polarisation's ε₁ first rises through zero at 2.88 eV, but with an ε₂ of 12 that is too damped to count as a plasmon. The lowest zero that is sharp, or has little loss, is the plasmon at 13.38 eV.", "Up to 8 eV, the mean ε₂ of the transitions between bands has a local peak of 16 at 3.1 eV. For light polarised along a, the ε₂ of the transitions between bands is already over 1 at 0.3 eV, the lowest energy that is looked at, so no onset is given. A clear window, in which it stays under 1 just above the plasmon, is looked for only where the plasmon lies under 5 eV.", "At 633 nm, by axis, ε is −4.9 + 15i along a, 8.0 + 15i along b and 8.3 + 10i along c. Depending on the polarisation, it reflects 57% along a, 44% along b and 36% along c, a contrast of 20 points by the unrounded values.", "The absorption of a small sphere of it in water has no strong, clear peak between 0.5 and 5 eV, but rises to 66 μm² per μm³ by 5 eV. The sphere's plasmon needs ε₁ near −3.5 and a small ε₂.", "From 0.60 eV to 2.87 eV, ε₁ is negative for one polarisation and positive for another, and that is the widest of several such stretches. But to count as hyperbolic it has to be larger in size than ε₂ in both, and no such range is 0.05 eV wide. Within that stretch it comes nearest at 1.73 eV, where ε is −8.9 + 17i along a, 5.7 + 17i along b and 6.0 + 11i along c."]}, "run_times": {"this_property": ["r²SCAN single point with independent-particle optics (5 atoms, 1,152 k-points, 108 bands, k·p interpolation between the k-points, spin-polarised): 1.8 min on 4 vCPUs (AMD EPYC)."]}}